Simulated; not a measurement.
{"formula": "Ru0.5Ir0.5O2", "space_group": "P4_2/mnm", "property": "random alloy", "of": {"alloy": "Ru1-xIrxO2", "x": 0.5}, "method": {"name": "r²SCAN on a special quasirandom cell of 60 atoms, at 0 K and without the entropy of mixing", "program": "The DFT code, and icet 4.0 for the arrangement", "known_error": "We have no test on such alloys, and in our tests on six alloys of two metals, the mixing energy missed the measured or fitted one by 17 meV per atom on average, and by 48 in Cu–Au."}, "notes": ["In our tests on metals, r²SCAN made strong magnets' moments 14% too large on average, and gave moments to many that have no magnetic order, which can also shift a mixing energy.", "Without a U, r²SCAN's gap in a compound with moments on an open d shell can be several times too narrow, or missing.", "Spin–orbit coupling is left out, though it is strong on Ru, and can change or remove the moments, and with them the order and any gap.", "The distances are means over each shared site's 6 nearest atoms.", "The formation energy is relative to fcc Ir, hcp Ru and O₂ molecules."], "structure": {"cell": {"a": 4.486, "c": 3.141}, "sites": [[{"Ru": 0.5, "Ir": 0.5}, "2a", 0, 0, 0], ["O", "4f", 0.3071, 0.3071, 0]], "relaxed_in": "r²SCAN", "starting_structure": "one between the relaxed RuO2 and IrO2, both begun in the structure of RuO2, which is a measured one from the Crystallography Open Database"}, "values": {"mixing_energy_meV_per_atom": -7.4, "interaction_parameter_eV_per_shared_site": -0.089, "formation_energy_eV_per_atom": -1.079, "net_spin_moment_μB_per_atom": 0.0, "mean_sizes_of_spin_moments_in_atomic_spheres_μB": {"Ir": 0.13, "Ru": 0.54}, "density_g_per_cm3": 9.39, "volume_Å3_per_atom": 10.53, "volume_above_vegards_law_percent": -0.2, "mean_nearest_neighbour_distances_Å": {"Ru–O": 1.97, "Ir–O": 1.98}}, "ground_state": {"method": "r²SCAN", "program": "dft", "energy_above_hull_meV_per_atom": 6}, "notes_on_the_results": {"notes": ["Among measured and predicted phases the hull is of RuIrO4 (I4_1md), and lies 13 meV per atom below the end members in this structure, from which the mixing energy is taken.", "The mixing energy takes the end members on the cell's own k-points, and would be −7.3 meV per atom with them on their usual meshes. In our tests on small cells of metals, the k-points left errors of up to 4 meV per atom in the mixing energy.", "The cell's spins were started in the antiferromagnetic order that was found for RuO2. No other start was tried, so a lower state may exist, and a real alloy's spins may be disordered. The mixing energy is taken from each end member's own lowest state, which for IrO2 has no moments.", "The structure is the supercell's average, in RuO2's symmetry, and the atoms lie up to 0.02 Å from its sites. A learned potential took the relaxation's first steps, and DFT finished it.", "The crystal lies 6 meV per atom above another structure of this formula, one from OQMD in space group I4_1md. That structure has a formation energy of −1.084 eV per atom and 10.5 Å³ per atom, and is listed with 12 atoms in its primitive cell. On its own mesh of k-points, that structure's gap is zero in r²SCAN (a full calculation may find another magnetic order, and a gap that differs by about 1 eV)."]}, "run_times": {"this_property": ["r²SCAN single point, 20 runs: from 2 s (6 atoms, 432 k-points, light settings) to 2.1 min (12 atoms, 216 k-points, spin-polarised, light settings) on 4 vCPUs, summing to 7.7 min.", "r²SCAN single point, 5 runs: from 10 s (12 atoms, 216 k-points, spin-polarised, light settings) to 60 min (60 atoms, 168 k-points, spin-polarised) on 16 vCPUs (AMD EPYC), summing to 62 min.", "r²SCAN relaxation (6 atoms, 588 k-points, 6 steps): 14 s on 4 vCPUs (AMD EPYC).", "r²SCAN relaxation, 4 runs (spin-polarised, 5 steps): from 21 s (6 atoms, 588 k-points) to 22 min (60 atoms, 80 k-points) on 16 vCPUs (AMD EPYC), summing to 24 min.", "r²SCAN single point with band energies (6 atoms, 1,408 k-points, bands at 527 k-points, spin-polarised): 19 s on 16 vCPUs (AMD EPYC).", "r²SCAN single point with band energies (6 atoms, 648 k-points, bands at 312 k-points): 9 s on 4 vCPUs (Intel Xeon).", "The learned potential PET-MAD, first guess at the structure, which DFT may not use (6 atoms): 14 s on 4 vCPUs (Intel Xeon).", "The learned potential PET-OMat, relaxations of the shaken end members, with the choice of their supercell (60 atoms): 23 s on 4 vCPUs (Intel Xeon).", "icet and the learned potential PET-OMat, search for a special quasirandom structure, and its relaxation to start DFT from (60 atoms): 18 s on 4 vCPUs (Intel Xeon).", "Together these used 24 vCPU-hours.", "Its runs, timed or not, include those on its pure end members."]}}